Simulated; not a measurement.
{"property": "segregation of a dopant, solute or vacancy to a planar fault", "host": "Pt", "host_structure": "fcc", "fault": "coherent twin boundary on (1 1 1)", "guest": "Rh on a site of Pt", "series": ["Guests on sites of Pt at the coherent twin boundary on (1 1 1) in fcc Pt"], "definition": "A segregation energy is that of the cell with the guest at a site, less that with it at the reference, 9.1 Å from the fault's middle. A negative one means that the fault binds the guest.", "method": "r²SCAN, with plane waves and PAW, in a fixed periodic cell of 192 sites, in which the faults lie 18 Å apart and the guest 9.7 Å from its images. The learned potential PET-MAD, which knows no charge, relaxed 15 starts, with the guest or its neighbours pushed off each site. r²SCAN relaxed every atom, from each ideal site, keeping each start's symmetry. The plane waves faded out smoothly about a cutoff of 570 eV, with Gaussian smearing of 0.2 eV, and energies are taken to zero width. It was relaxed on 4×4×1 k-points, and its energy is on 7×7×2. The DFT code's search for lower electronic states ran on each final structure, on the coarser mesh, and included magnetic ones. PBEsol and RPBE repeated the main sites as single points on r²SCAN's structures, at 360 and 360 eV. The structures were scaled by 0.994 for PBEsol and 1.013 for RPBE, which brings the pure host to that functional's own volume. There is no spin–orbit coupling, and no vibration or temperature. Neighbours are listed out to 3.40 Å, or to 1.22 times the nearest one's distance if that is more. The ideal sites, and any forms of the potential's, were relaxed both from a moment of 2 μB on the guest and from none.", "known_errors": "No segregation energy has been checked directly. The changes that they imply in an intrinsic fault's energy missed their check against four measured alloys of Cu and Ag, with 5 to 10% of solute: all fell, as measured, but the median error was 75% (8 mJ/m²), and the three of Cu fell too far. Wider or longer cells, or denser k-meshes, moved the energies of ten substitutional solutes in nonmagnetic elemental metals by 0.005 eV (5%) on average, and at most by 0.02. Larger cells weren't tried in compounds. A search with three times the starts and no symmetry changed one of 13 cases drawn at random, none of them an interstitial, by over 0.01 eV. That was Ni in TiN, by 0.06, which can leave its site in several directions. A metal's expansion is an estimate, corrected by the finer mesh's stress and a guessed stiffness, and can differ by 0.05 Å from its relaxed structure's.", "segregation_energy_on_the_site_nearest_the_fault's_middle_eV": {"r2SCAN": 0.015, "PBEsol": 0.007, "RPBE": 0.007}, "agreement": "A method is within 0.01 of zero, so the sign is unsure. They span 0.008, or 83% of their mean size.", "lowest_site_near_the_fault": {"height_ang": -4.57, "segregation_energy_eV": {"r2SCAN": -0.014, "PBEsol": -0.013, "RPBE": -0.011}}, "sites": [{"height_ang": 0.0, "segregation_energy_eV": {"r2SCAN": 0.015, "PBEsol": 0.007, "RPBE": 0.007}, "r2SCAN": {"without_the_guest": {"stacking": "hexagonal", "neighbours_ang": "6 Pt at 2.787, 6 Pt at 2.808", "bader_charge_e": -0.01}, "neighbours_ang": "6 Pt at 2.771, 6 Pt at 2.785", "move_off_the_site_ang": 0.0, "bader_charge_e": 0.3, "moment_muB": 0.76, "segregation_on_the_coarser_mesh_eV": 0.014}}, {"height_ang": -2.3, "segregation_energy_eV": {"r2SCAN": 0.001, "PBEsol": 0.003, "RPBE": 0.003}, "r2SCAN": {"without_the_guest": {"stacking": "cubic", "neighbours_ang": "9 Pt at 2.786, 3 Pt at 2.808", "bader_charge_e": 0.0}, "neighbours_ang": "3 Pt at 2.762, 6 Pt at 2.772, 3 Pt at 2.786", "move_off_the_site_ang": 0.0, "bader_charge_e": 0.31, "moment_muB": 0.77, "segregation_on_the_coarser_mesh_eV": 0.0}}, {"height_ang": -4.57, "segregation_energy_eV": {"r2SCAN": -0.014, "PBEsol": -0.013, "RPBE": -0.011}, "r2SCAN": {"without_the_guest": {"stacking": "cubic", "neighbours_ang": "12 Pt at 2.786", "bader_charge_e": 0.0}, "neighbours_ang": "3 Pt at 2.761, 9 Pt at 2.770", "move_off_the_site_ang": 0.0, "bader_charge_e": 0.31, "moment_muB": 0.72, "segregation_on_the_coarser_mesh_eV": -0.016}}, {"height_ang": -6.85, "segregation_energy_eV": {"r2SCAN": -0.004}, "r2SCAN": {"without_the_guest": {"stacking": "cubic", "neighbours_ang": "12 Pt at 2.787", "bader_charge_e": 0.0}, "neighbours_ang": "6 Pt at 2.765, 6 Pt at 2.772", "move_off_the_site_ang": 0.0, "bader_charge_e": 0.3, "moment_muB": 0.69, "segregation_on_the_coarser_mesh_eV": -0.004}}, {"height_ang": -9.12, "role": "the reference", "stands_at_eV": 0.0, "r2SCAN": {"without_the_guest": {"stacking": "cubic", "neighbours_ang": "12 Pt at 2.787", "bader_charge_e": 0.0}, "neighbours_ang": "6 Pt at 2.766, 6 Pt at 2.772", "move_off_the_site_ang": 0.0, "bader_charge_e": 0.3, "moment_muB": 0.69}}], "change_in_the_fault's_energy_for_each_percent_of_those_sites_mJ_per_m2": {"about": "It's an estimate for dilute guests spread at random, with no segregation. One part sums the energies on the 5 atomic planes of Pt nearest the fault, and is uncertain by about 0.6, from the reference alone. The other is from the fault's own stress, as each per cent changes the lattice by −0.028%, taken as alike along all axes.", "r2SCAN": -0.8, "its_parts": {"from_the_sites": -0.3, "from_the_lattice": -0.5}}, "relaxation_volume_at_the_reference_from_the_cell's_pressure_r2SCAN_ang3": -1.3, "clean_fault_r2SCAN": {"energy_mJ_per_m2": 163, "expansion_along_the_normal_ang": 0.04, "volume_for_each_site_ang3": 15.34}, "perfect_crystal_r2SCAN": {"space_group": "Fm-3m (225)", "unstrained_cell_to_which_the_indices_refer": {"a_ang": 3.942, "b_ang": 3.942, "c_ang": 3.942, "alpha": 90.0, "beta": 90.0, "gamma": 90.0}, "bulk_modulus_at_fixed_shape_and_sites_GPa": 271}, "structures_r2SCAN": {"about": "The atoms are those nearest the guest, in Å from it, with z along the fault's normal.", "cell_ang": [[8.361, -4.827, 0.0], [0.0, 9.655, 0.0], [0.0, 0.0, 36.49]], "at_a_height_of_0.0_ang": ["Rh 0.000 0.000 0.000", "Pt 1.385 2.400 0.000", "Pt 2.771 0.000 0.000", "Pt -1.386 -2.400 0.000", "Pt 1.386 -2.400 0.000", "Pt -2.771 0.000 0.000", "Pt -1.385 2.400 0.000", "Pt -1.385 0.800 -2.280", "Pt -1.385 0.800 2.280", "Pt 0.000 -1.599 -2.280", "Pt 0.000 -1.599 2.280", "Pt 1.385 0.800 -2.280", "Pt 1.385 0.800 2.280", "Pt -2.792 -1.612 -2.297", "Pt -2.792 -1.612 2.297", "Pt 2.792 -1.612 -2.297", "Pt 2.792 -1.612 2.297", "Pt 0.000 3.224 -2.297", "Pt 0.000 3.224 2.297", "Pt 4.181 2.414 0.000", "Pt 0.000 -4.827 0.000", "Pt -4.181 2.414 0.000", "Pt 4.177 0.801 -2.298", "Pt 4.177 0.801 2.298", "Pt -2.782 3.217 -2.298", "Pt -2.782 3.217 2.298", "Pt -1.395 -4.017 -2.298", "Pt -1.395 -4.017 2.298", "Pt 1.395 -4.017 -2.298", "Pt 1.395 -4.017 2.298"], "at_the_reference": ["Rh 0.000 0.000 0.000", "Pt 1.384 0.799 -2.257", "Pt -1.384 -0.799 2.257", "Pt 1.384 -0.799 2.257", "Pt 0.000 -1.598 -2.257", "Pt 0.000 1.598 2.257", "Pt -1.384 0.799 -2.257", "Pt 1.386 2.400 0.000", "Pt 2.772 0.000 0.000", "Pt -1.386 -2.400 0.000", "Pt 1.386 -2.400 0.000", "Pt -2.772 0.000 0.000", "Pt -1.386 2.400 0.000", "Pt 2.792 1.612 2.273", "Pt -2.792 -1.612 -2.273", "Pt 0.000 -3.224 2.273", "Pt 2.792 -1.612 -2.273", "Pt -2.792 1.612 2.273", "Pt 0.000 3.224 -2.273", "Pt 1.394 0.805 4.539", "Pt -1.394 -0.805 -4.539", "Pt 0.000 -1.610 4.539", "Pt 1.394 -0.805 -4.539", "Pt -1.394 0.805 4.539", "Pt 0.000 1.610 -4.539", "Pt -4.175 -0.800 2.272", "Pt 2.780 3.216 -2.272", "Pt -2.780 -3.216 2.272", "Pt 4.175 0.800 -2.272", "Pt -1.395 -4.016 -2.272"]}, "run_times": ["r²SCAN relaxation of the perfect crystal, in the DFT code (1 atoms): 16 s on 8 vCPUs (AMD EPYC).", "r²SCAN relaxation of a fault, with single points of it and of the perfect crystal, in the DFT code, in which at least one calculation stopped for want of memory (16 atoms): 1,510 s on 16 vCPUs (Intel Xeon).", "a search of a guest's sites and forms on the learned potential PET-MAD (192 atoms): 76 s on 16 vCPUs (Intel Xeon).", "r²SCAN runs of the wide cell without a guest, in the DFT code (192 atoms): 169 s on 16 vCPUs (Intel Xeon 6975P-C).", "r²SCAN runs of the wide cell without a guest, in the DFT code (192 atoms): 38 s on one H100.", "r²SCAN relaxation and single point of a guest at one site, in the DFT code, 7 runs (192 atoms): 116 to 320 s each on one H100.", "r²SCAN relaxation and single point of a guest at one site, in the DFT code, 3 runs (192 atoms): 4,537 to 12,825 s each on 32 vCPUs (AMD EPYC, AMD EPYC 9755, Intel Xeon).", "PBEsol search for the perfect crystal's volume, in the DFT code (1 atoms): 5 s on 8 vCPUs (AMD EPYC).", "PBEsol single points on r²SCAN's structures, in the DFT code, 4 runs (192 atoms): 850 to 3,632 s each on 16 vCPUs (Intel Xeon, Intel Xeon 6975P-C).", "RPBE search for the perfect crystal's volume, in the DFT code (1 atoms): 5 s on 8 vCPUs (AMD EPYC).", "RPBE single points on r²SCAN's structures, in the DFT code, 2 runs (192 atoms): 1,313 to 2,312 s each on 16 vCPUs (AMD EPYC 9755, Intel Xeon).", "RPBE single points on r²SCAN's structures, in the DFT code, 2 runs (192 atoms): 38 s each on one H100."]}